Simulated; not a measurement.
{"title": "HF breaking the Si–O back bond of (*NH)(*O)₂SiF, with NH₃ as the proton's relay, on α-cristobalite SiO₂(101) with 4.9 single silanols per nm²", "sort": "cleavage of a back bond", "process": "chemical etching, by neutral molecules or atoms in a vacuum, with no ions, light or solvent", "equation": "(*NH)(*O)₂SiF + HF(g) + NH₃(g) → (*NH)(*O)SiF₂ + *OH + NH₃(g)", "notation": "A star marks an atom that is bound to the rest of the solid, a dot a dangling bond, and (g) one molecule or atom in the gas.", "surface": "α-cristobalite SiO₂(101) with 4.9 single silanols per nm². NH took the place of one of the O atoms that bind the reacting atom to the solid. On the reacting Si atom, F took the place of OH.", "molecules": ["HF, hydrogen fluoride", "NH₃, ammonia"], "series": [{"series": "A molecule breaks one of a surface atom's bonds (the etchant: HF; the surface: α-cristobalite SiO₂(101) with 4.9 single silanols per nm²; the site: 1; the bond: to *O (a back bond); the atom's end groups: F; the atom's bonds to the solid: 3; the atom's replaced neighbours: 1 NH)", "what_changes": "the proton's relay", "here": "NH₃"}, {"series": "A molecule breaks one of a surface atom's bonds (the etchant: HF; the proton's relay: NH₃; the surface: α-cristobalite SiO₂(101) with 4.9 single silanols per nm²; the site: 1; the atom's end groups: F; the atom's bonds to the solid: 3; the atom's replaced neighbours: 1 NH; the kind of bond: one to the solid)", "what_changes": "the bond", "here": "to *O (a back bond)"}, {"series": "A molecule breaks one of a surface atom's bonds (the etchant: HF; the proton's relay: NH₃; the surface: α-cristobalite SiO₂(101) with 4.9 single silanols per nm²; the site: 1; the atom's end groups: F; the atom's bonds to the solid: 3; the kind of bond: one to the solid)", "what_changes": "the atom's replaced neighbours, and where an atom has unlike bonds the one that breaks", "here": "1 NH, bond to *O (a back bond)"}], "method": {"slab": "The slab was cut from the bulk crystal, with two sheets of tetrahedra. Its lowest layers are held at the bulk's places, and their cut bonds are capped with H. Its top was annealed with the learned potential PET-MAD-S 1.6, and r²SCAN+rVV10 then chose among several forms. For this record DFT relaxed all but the 40 held atoms of the slab's 112 (Si₃₂NH₁₆O₆₂F), in a periodic cell of 12.86 by 12.86 Å at 99° (1.63 nm²) that is 25 Å high. The cell's sides and the held atoms' places were set beforehand, with our DFT code, another plane-wave PAW code.", "dft": "Plane-wave PAW DFT in VASP 6.6.1, with a cutoff of 500 eV, the Γ point alone, Gaussian smearing of 0.01 eV and a dipole correction. Each gas is one molecule in a box, at the same cutoff. The PAW datasets are VASP's F_GW_new, H_GW, N_GW_new, O_GW_new and Si, whose projectors are applied in real space on slabs. Structures were converged on r²SCAN+rVV10's own forces, to 0.03 eV/Å unless a doubt says otherwise, by our optimiser, in which a learned potential only chooses the next point. Each energy is then a single point from a fresh start, with its total moment held at a whole number. Where a closed shell on a slab had orbitals that polarise easily, or a narrow gap, a start with opposed moments was tried too, and a triplet if that won, if the gap was narrow or, in r²SCAN+rVV10, if one atom had filled and empty levels close together. A molecule with a small gap was tried at other total moments. Other methods began from r²SCAN+rVV10's moments, and on a slab kept an open shell's total. The lowest state is given, and that search can miss a lower one. The values in HSE06-D3(BJ), rev-vdW-DF2 and RPBE are such single points on r²SCAN+rVV10's structures, and not those methods' own minima or saddles. RPBE has no dispersion term, so can put a state that dispersion binds, as it does a large adsorbed molecule, far too high. Short launches in RPBE start each run, seed its spins, and print the charges of r²SCAN+rVV10's orbitals, which they then hold still. Their energies and forces, of which VASP can warn, aren't used. HSE06's exact exchange is on VASP's coarser grid (PRECFOCK = Fast), which by an estimate puts about 1% of such cases off by 0.02 to 0.05 eV, or over 10% of a small value.", "search": "Paths were searched with the potential PET-MAD (PET-MAD-S 1.6, learned from r²SCAN without spin), with D3(BJ) added. From 2 choices of reacting atoms it relaxed 179 poses with the bonds half made, tried to climb from 28 of them to saddles, and drove the bonds from 16 other starts, and found 25 paths, repeats included. 6 of the lowest paths were then tried in DFT. The record gives one that runs downhill from the gas if there is one, and otherwise the lowest, preferring those without side reactions. Each saddle has a negative curvature in DFT, and was followed down on both sides. A lower path, or another reaction altogether, may exist. Any barrier between the gas and the path's start wasn't searched for in DFT. Beside those counts, a second search from 40 new starts, with another learned potential, offered DFT two further paths. The path that is given came from it. The lowest product was also sought by a second search, from new starts. Adsorbed forms were then sought again, by 236 relaxations on PET-MAD, this time also keeping those in which a proton passes to a base. DFT relaxed 3 of the new forms, which gave the adsorbed complex.", "clusters": "A value “on a cluster” is the slab's in HSE06-D3(BJ), plus the named method's less HSE06-D3(BJ)'s on H10F2N2O2Si2, which is cut from each structure around the reacting atoms, with H on its 5 cut bonds. A gas is its own cluster. Those runs are PySCF's, all-electron and scalar-relativistic (X2C), with density fitting and no counterpoise correction. The functionals are in x2c-TZVPPall with added diffuse functions, and the VV10 and rVV10 terms are evaluated on densities that were converged without them. CCSD(T) is on restricted Hartree–Fock orbitals in x2c-TZVPPall, with a frozen core, and without the empty natural orbitals that MP2 and HSE06 hardly fill. MP2 adds those orbitals and the step to x2c-QZVPPall with diffuse functions, without extrapolating. Whatever the cluster leaves out, such as most of a molecule's binding by dispersion, stays the hybrid's. As a test of the cut, the change from r²SCAN+rVV10 to HSE06-D3(BJ) in the barrier differs by 0.02 eV between cluster and slab, or 1% of that value. In six steps of deposition, ωB97M-V's values on a cluster lay a mean 0.07 eV (6%) from its values on the whole slab in our DFT code, mostly binding more, and 0.19 eV (25%) for one adsorption.", "zero_point_terms": "They are harmonic, from the vibrations of 13 atoms at and around the reacting bonds, with all the others held. DFT's are from central differences of 0.03 Å, which soften the turning of an X–H, so that a free H₂'s or HF's reads up to about 200i cm⁻¹. "}, "known_errors": ["Where 17 saddles from the same search were set against experiments, mostly for small molecules on silicon and metals, r²SCAN+rVV10's energy from the gas was off by 0.38 eV on average (70% of their mean size), and too low in 16. Against seven measured activation energies of eliminations from silanes, halodisilanes and germanes in the gas, r²SCAN+rVV10 with zero-point terms was off by 0.18 eV on average (8%), and missed our mark on the changes between like reactions (0.28 eV off, or about 100% of their mean size). On those molecules ωB97M-V (7%) and CCSD(T) (5%) met our marks. The highest step of one atom's removal didn't predict the measured activation energies of eight whole etches of Si and SiO₂, and missed our mark. Three of those, all by halogens or their atoms, had a stage for which no path to a stable product was found, and the other five were off by 0.8 eV on average (about 80%). These checks, and any counts of repeated searches, are from calculations in our DFT code, another code. The quickest 26 of 28 steps that were searched afresh in both codes had the same sort of outcome, though in one a search found only a part of the path. Their r²SCAN+rVV10 barriers and other energies differed by a mean 0.018 eV (under 2%), and by at most 0.05 eV but for two reaction energies (0.13 and 0.28 eV), whose searches probably found different products. The other 2 weren't compared.", "In a random 44 steps with a whole barrier, a harder search from another seed moved that by a mean 0.04 eV (3%), and lowered no highest saddle by over 0.05 eV, but in two it found only a barrier 0.3 or 0.5 eV (5 or 48%) higher. Of eight with a partial or stray path, it lowered one by 1.05 eV (75% of those barriers' mean). Of 11 with no barrier, it gave a saddle in one. ", "Energies are electronic ones, extrapolated to no smearing, with no zero-point, thermal or entropy terms and no spin–orbit coupling. They hold for this slab and coverage, and the slab's size wasn't varied for this case.", "A lower adsorbed form may still lie nearby. "], "doubts": ["Some of these results are doubtful; see the notes after them."], "reacting_bonds": {"mechanism_searched": "The reacting Si atom gains F, and the O atom from which it parts gains H. The proton goes by way of NH₃, which takes it and gives up one of its own.", "site_and_mechanism": "by a relay", "bonds_to_form": ["Si81–F113", "N115–H114", "O78–H116"], "bonds_to_break": ["F113–H114", "N115–H116", "Si81–O78"]}, "outcome": "Two saddles were found on the path. The step's largest rise is from the adsorbed complex to the products apart.", "values": [{"quantity": "barrier", "definition": "The energy of saddle 2 less that of the adsorbed complex. It's the path's largest rise from a minimum to a later saddle. The path itself starts 0.22 eV above the latter, and no barrier between those two was calculated.", "eV": {"r²SCAN+rVV10": 1.19, "CCSD(T) on a cluster": 1.11, "HSE06-D3(BJ)": 1.23, "rev-vdW-DF2": 1.28, "RPBE": 1.2, "ωB97M-V on a cluster": 1.13}, "agreement": "The slab's 3 methods with dispersion span 0.09 eV, or 8% of r²SCAN+rVV10's value.", "zero_point_term_to_add_eV": {"r²SCAN+rVV10": -0.03}}, {"quantity": "saddle's energy from the gas", "definition": "The energy of saddle 2 less that of the reactants apart. It's negative where the saddle lies below the gas's level.", "eV": {"r²SCAN+rVV10": -0.43, "CCSD(T) on a cluster": -0.18, "HSE06-D3(BJ)": -0.24, "rev-vdW-DF2": -0.26, "RPBE": 0.43, "ωB97M-V on a cluster": -0.26}, "agreement": "The slab's 3 methods with dispersion agree on the sign, and span 0.19 eV, or 44% of r²SCAN+rVV10's value. RPBE, without dispersion, has the opposite sign to r²SCAN+rVV10.", "zero_point_term_to_add_eV": {"r²SCAN+rVV10": 0.17}}, {"quantity": "reverse barrier", "definition": "The energy of saddle 1 less that of intermediate 1. It's the largest such rise on the way back from the path's end.", "eV": {"r²SCAN+rVV10": 0.15, "CCSD(T) on a cluster": 0.18, "HSE06-D3(BJ)": 0.12, "rev-vdW-DF2": 0.13, "RPBE": 0.0, "ωB97M-V on a cluster": 0.16}, "agreement": "The slab's 3 methods with dispersion span 0.03 eV, or 20% of r²SCAN+rVV10's value.", "zero_point_term_to_add_eV": {"r²SCAN+rVV10": -0.1}}, {"quantity": "largest rise", "definition": "Each method's own largest rise from one state to a later one, between the reactants and the products, among the states that it calculated. In r²SCAN+rVV10 it's from the adsorbed complex to the products apart. In r²SCAN+rVV10 its surface after the step lies 0.55 eV above the lowest product found, so a better way to the gas may need up to that much less.", "eV": {"r²SCAN+rVV10": 1.74, "CCSD(T) on a cluster": 1.56, "HSE06-D3(BJ)": 1.74, "rev-vdW-DF2": 1.81, "RPBE": 1.38, "ωB97M-V on a cluster": 1.62}, "agreement": "The slab's 3 methods with dispersion span 0.07 eV, or 4% of r²SCAN+rVV10's value.", "zero_point_term_to_add_eV": {"r²SCAN+rVV10": -0.09}}, {"quantity": "adsorption energy", "definition": "The energy of the adsorbed complex less that of the reactants apart. It's negative where the gas binds, and includes a proton's move to a base. Only places near the reacting sites were searched.", "eV": {"r²SCAN+rVV10": -1.62, "CCSD(T) on a cluster": -1.29, "HSE06-D3(BJ)": -1.47, "rev-vdW-DF2": -1.54, "RPBE": -0.77, "ωB97M-V on a cluster": -1.39}, "agreement": "The slab's 3 methods with dispersion agree on the sign, and span 0.15 eV, or 9% of r²SCAN+rVV10's value. RPBE, without dispersion, has the same sign as r²SCAN+rVV10.", "zero_point_term_to_add_eV": {"r²SCAN+rVV10": 0.2}}, {"quantity": "reaction energy", "definition": "The energy of the products apart less that of the reactants apart. It's negative where the step releases energy. The surface after was relaxed from this path's end, and may not be in its lowest form.", "eV": {"r²SCAN+rVV10": 0.13, "CCSD(T) on a cluster": 0.27, "HSE06-D3(BJ)": 0.27, "rev-vdW-DF2": 0.27, "RPBE": 0.61, "ωB97M-V on a cluster": 0.23}, "agreement": "The slab's 3 methods with dispersion agree on the sign, and span 0.14 eV, or 108% of r²SCAN+rVV10's value. RPBE, without dispersion, has the same sign as r²SCAN+rVV10.", "zero_point_term_to_add_eV": {"r²SCAN+rVV10": 0.11}}, {"quantity": "reaction energy to the lowest product found", "definition": "The same equation's energy, to the lowest product of a separate search over sites and conformers, which a learned potential proposed and DFT relaxed. No path to that product was calculated. This case's series take this value. Its route or site: by a relay. In it O57 is bonded to H116 and Si53; Si81 is bonded to F113, F112, O78 and N85; F113 is bonded to Si81; H116 is bonded to O57.", "eV": {"r²SCAN+rVV10": -0.42, "HSE06-D3(BJ)": -0.28, "rev-vdW-DF2": -0.33, "RPBE": -0.05}, "agreement": "The slab's 3 methods with dispersion agree on the sign, and span 0.14 eV, or 33% of r²SCAN+rVV10's value. RPBE, without dispersion, has the same sign as r²SCAN+rVV10."}, {"quantity": "reaction energy before anything leaves", "definition": "The energy of the path's end less that of the reactants apart.", "eV": {"r²SCAN+rVV10": -0.47, "CCSD(T) on a cluster": -0.23, "HSE06-D3(BJ)": -0.28, "rev-vdW-DF2": -0.3, "RPBE": 0.43, "ωB97M-V on a cluster": -0.31}, "agreement": "The slab's 3 methods with dispersion agree on the sign, and span 0.19 eV, or 40% of r²SCAN+rVV10's value. RPBE, without dispersion, has the opposite sign to r²SCAN+rVV10.", "zero_point_term_to_add_eV": {"r²SCAN+rVV10": 0.19}}, {"quantity": "desorption energy of what leaves", "definition": "The energy of the products apart less that of the path's end. It includes the surface's relaxation afterwards, and no barrier to it was searched for. In r²SCAN+rVV10 its surface after the step lies 0.55 eV above the lowest product found, so a better way to the gas may need up to that much less.", "eV": {"r²SCAN+rVV10": 0.6, "CCSD(T) on a cluster": 0.5, "HSE06-D3(BJ)": 0.55, "rev-vdW-DF2": 0.57, "RPBE": 0.18, "ωB97M-V on a cluster": 0.54}, "agreement": "The slab's 3 methods with dispersion agree on the sign, and span 0.05 eV, or 8% of r²SCAN+rVV10's value. RPBE, without dispersion, has the same sign as r²SCAN+rVV10.", "zero_point_term_to_add_eV": {"r²SCAN+rVV10": -0.08}}], "rate_constants": {"about": "log₁₀ of rates in s⁻¹ over one saddle at one site, by harmonic transition-state theory. Each takes its method's energies, and r²SCAN+rVV10's quantum vibrations of the atoms that the zero-point terms cover, with those under 50 cm⁻¹ raised to that. The spread is that of the methods with dispersion. It isn't the whole error, since tunnelling, other paths, anharmonic motion and the other atoms' entropy are left out. None is given where a barrier is too low for the theory, or from a molecule that the method binds by under 3kT. They haven't been checked against measurements, and aren't rates of growth or etching.", "tables": [{"of": "From the adsorbed complex over saddle 2. The products lie above this saddle, so the whole step can be far slower.", "rates": [{"celsius": 25, "log10_per_second": {"r²SCAN+rVV10": -6.7, "CCSD(T) on a cluster": -5.4, "HSE06-D3(BJ)": -7.4, "rev-vdW-DF2": -8.1, "RPBE": -6.8, "ωB97M-V on a cluster": -5.7}, "spread_in_decades": 2.7}, {"celsius": 250, "log10_per_second": {"r²SCAN+rVV10": 2.0, "CCSD(T) on a cluster": 2.8, "HSE06-D3(BJ)": 1.6, "rev-vdW-DF2": 1.2, "RPBE": 1.9, "ωB97M-V on a cluster": 2.6}, "spread_in_decades": 1.6}, {"celsius": 600, "log10_per_second": {"r²SCAN+rVV10": 6.7, "CCSD(T) on a cluster": 7.2, "HSE06-D3(BJ)": 6.5, "rev-vdW-DF2": 6.2, "RPBE": 6.7, "ωB97M-V on a cluster": 7.1}, "spread_in_decades": 1.0}]}, {"of": "Backwards from intermediate 1 over saddle 1. The molecule can desorb instead, so this doesn't rank gases by how readily they react.", "rates": [{"celsius": 25, "log10_per_second": {"r²SCAN+rVV10": null, "CCSD(T) on a cluster": 11.5, "HSE06-D3(BJ)": null, "rev-vdW-DF2": null, "RPBE": null, "ωB97M-V on a cluster": 11.7}}]}]}, "notes": ["In the adsorbed complex a proton is already shared or has passed to a base, and no other bond has changed. That is the lowest state found before the highest saddle.", "Where two minima follow each other on the path, the saddle between them wasn't located. They can differ in conformation or in bonding."], "states": {"about": "All of these are r²SCAN+rVV10's, unless a key names another method. An atom's number is its place in the cell, and a bonded neighbour is any atom within about 1.3 times the sum of the covalent radii, which at a saddle can be a mere contact. Energies count from the surface before the step, with any arriving gas far away. An imaginary wavenumber is from DFT's curvature along a direction that the optimiser's model gave, so its size is roughly a lower limit. Stiff vibrations are the harmonic ones above 1300 cm⁻¹, of the atoms around the reacting bonds alone. A slab's gap and edges are those of the whole thin slab at its k-points, surface states and underside included, so they aren't the material's own. Where a molecule has no bound empty level, its LUMO is a state of its box. The dipole is the whole cell's, and is positive where its positive end is on top. Bader's charges are from VASP's smooth valence density, in basins that critic2 found, and in tests lay up to 0.23 e from those of our DFT code (about 6% of Si's, and 10% of H's). ", "in_order": [{"state": "the surface before the step", "is": "a minimum", "lengths_Å": {"Si81–O78": 1.62}, "stiff_vibrations_per_cm": [3529], "bonded_neighbours_Å": {"O78": "Si81 1.62, Si54 1.62", "Si81": "F112 1.59, O78 1.62, O57 1.62, N85 1.69"}, "bader_charges_e": {"O78": -1.63, "Si81": 3.23}, "gap_eV": {"r²SCAN+rVV10": 5.99, "HSE06-D3(BJ)": 6.91}, "band_edges_from_the_vacuum_eV": {"r²SCAN+rVV10": {"highest_filled": -7.45, "lowest_empty": -1.46}, "HSE06-D3(BJ)": {"highest_filled": -8.25, "lowest_empty": -1.34}}, "dipole_e_Å": 0.03, "angles_deg": {"Si81–O78–Si54": 139}}, {"state": "the first arriving gas", "is": "a molecule of HF", "lengths_Å": {"F113–H114": 0.92}, "stiff_vibrations_per_cm": [4055], "bonded_neighbours_Å": {"F113": "H114 0.92", "H114": "F113 0.92"}, "bader_charges_e": {"F113": -0.77, "H114": 0.77}, "homo_lumo_gap_eV": {"r²SCAN+rVV10": 9.72, "HSE06-D3(BJ)": 10.73}}, {"state": "the second arriving gas", "is": "a molecule of NH₃", "lengths_Å": {"N115–H116": 1.01}, "stiff_vibrations_per_cm": [1663, 1665, 3449, 3570, 3574], "bonded_neighbours_Å": {"N115": "H117 1.01, H116 1.01, H118 1.01", "H116": "N115 1.01"}, "bader_charges_e": {"N115": -1.23, "H116": 0.41}, "homo_lumo_gap_eV": {"r²SCAN+rVV10": 6.21, "HSE06-D3(BJ)": 6.75}}, {"state": "the adsorbed complex", "is": "a minimum off the path, the lowest that was found before the step's heavy atoms react, which may lie at another site", "energy_eV": -1.62, "lengths_Å": {"N115–H114": 1.16, "F113–H114": 1.29, "N115–H116": 1.02, "F113–H108": 1.51, "F113–H102": 1.68}, "bonded_neighbours_Å": {"H102": "O98 0.98", "H108": "O105 1.01", "F113": "none", "H114": "N115 1.16", "N115": "H117 1.02, H116 1.02, H118 1.02, H114 1.16", "H116": "N115 1.02"}, "bader_charges_e": {"H102": 0.73, "H108": 0.7, "F113": -0.79, "H114": 0.64, "N115": -1.3, "H116": 0.51, "sum over the atoms from the gas": 0.04}, "gap_eV": {"r²SCAN+rVV10": 6.27, "HSE06-D3(BJ)": 7.25}, "dipole_e_Å": 0.1}, {"state": "the path's start", "is": "a minimum", "energy_eV": -1.4, "lengths_Å": {"Si81–F113": 3.79, "N115–H114": 1.41, "O78–H116": 4.86, "F113–H114": 1.06, "N115–H116": 1.02, "Si81–O78": 1.61}}, {"state": "saddle 1", "is": "a saddle", "energy_eV": -1.04, "lengths_Å": {"Si81–F113": 2.22, "N115–H114": 1.22, "O78–H116": 4.38, "F113–H114": 1.2, "N115–H116": 1.02, "Si81–O78": 1.63}, "angles_deg": {"H114–F113–Si81": 126, "O78–Si81–F113": 81, "F113–H114–N115": 177, "H116–N115–H114": 114, "N115–H116–O78": 55, "Si81–O78–H116": 82}, "bonded_neighbours_Å": {"O78": "Si54 1.61, Si81 1.63", "Si81": "F112 1.62, F113 2.22, O78 1.63, O57 1.66, N85 1.70", "F113": "H114 1.20, Si81 2.22", "H114": "F113 1.20, N115 1.22", "N115": "H118 1.01, H117 1.02, H116 1.02, H114 1.22", "H116": "N115 1.02"}, "bader_charges_e": {"O78": -1.63, "Si81": 3.23, "F113": -0.81, "H114": 0.64, "N115": -1.33, "H116": 0.51}, "gap_eV": {"r²SCAN+rVV10": 5.57, "HSE06-D3(BJ)": 6.42}, "dipole_e_Å": 0.36}, {"state": "intermediate 1", "is": "a minimum", "energy_eV": -1.18, "lengths_Å": {"Si81–F113": 1.79, "N115–H114": 1.07, "O78–H116": 4.15, "F113–H114": 1.52, "N115–H116": 1.03, "Si81–O78": 1.65}, "bonded_neighbours_Å": {"O78": "Si54 1.60, Si81 1.65", "Si81": "O78 1.65, O57 1.71, F112 1.66, F113 1.79, N85 1.74", "F113": "Si81 1.79", "H114": "N115 1.07", "N115": "H118 1.02, H116 1.03, H117 1.03, H114 1.07", "H116": "N115 1.03"}, "bader_charges_e": {"O78": -1.63, "Si81": 3.25, "F113": -0.85, "H114": 0.62, "N115": -1.35, "H116": 0.56}, "gap_eV": {"r²SCAN+rVV10": 5.25, "HSE06-D3(BJ)": 5.98}, "dipole_e_Å": 0.64}, {"state": "intermediate 2", "is": "a minimum", "energy_eV": -1.02, "lengths_Å": {"Si81–F113": 1.7, "N115–H114": 1.02, "O78–H116": 1.82, "F113–H114": 3.66, "N115–H116": 1.05, "Si81–O78": 1.75}}, {"state": "saddle 2", "is": "a saddle", "energy_eV": -0.43, "lengths_Å": {"Si81–F113": 1.6, "N115–H114": 1.01, "O78–H116": 1.0, "F113–H114": 3.98, "N115–H116": 1.75, "Si81–O78": 2.73}, "angles_deg": {"H114–F113–Si81": 59, "O78–Si81–F113": 162, "F113–H114–N115": 115, "H116–N115–H114": 120, "N115–H116–O78": 175, "Si81–O78–H116": 85}, "stiff_vibrations_per_cm": [1643, 1676, 2972, 3422, 3524, 3534, 3558], "bonded_neighbours_Å": {"O78": "H116 1.00, Si54 1.60", "Si81": "F113 1.60, F112 1.60, O57 1.61, N85 1.69", "F113": "Si81 1.60", "H114": "N115 1.01", "N115": "H114 1.01, H118 1.02, H117 1.02", "H116": "O78 1.00"}, "bader_charges_e": {"O78": -1.52, "Si81": 3.23, "F113": -0.85, "H114": 0.42, "N115": -1.28, "H116": 0.69}, "gap_eV": {"r²SCAN+rVV10": 5.61, "HSE06-D3(BJ)": 6.43}, "dipole_e_Å": 0.4}, {"state": "the path's end", "is": "a minimum", "energy_eV": -0.47, "lengths_Å": {"Si81–F113": 1.59, "N115–H114": 1.02, "O78–H116": 0.98, "F113–H114": 4.1, "N115–H116": 1.89, "Si81–O78": 2.74}, "stiff_vibrations_per_cm": [1646, 1672, 3311, 3399, 3423, 3522, 3553], "bonded_neighbours_Å": {"O78": "H116 0.98, Si54 1.60", "Si81": "F113 1.59, F112 1.60, O57 1.62, N85 1.69", "F113": "Si81 1.59", "H114": "N115 1.02", "N115": "H114 1.02, H118 1.02, H117 1.02", "H116": "O78 0.98"}, "bader_charges_e": {"O78": -1.53, "Si81": 3.23, "F113": -0.85, "H114": 0.42, "N115": -1.3, "H116": 0.7}, "gap_eV": {"r²SCAN+rVV10": 5.72, "HSE06-D3(BJ)": 6.58}, "dipole_e_Å": 0.31}, {"state": "the surface after the step", "is": "a minimum", "lengths_Å": {"Si81–F113": 1.58, "O78–H116": 0.97, "Si81–O78": 2.79}, "stiff_vibrations_per_cm": [3449, 3710], "bonded_neighbours_Å": {"O78": "H116 0.97, Si54 1.63", "Si81": "F113 1.58, F112 1.59, O57 1.63, N85 1.69", "F113": "Si81 1.58", "H116": "O78 0.97"}, "bader_charges_e": {"O78": -1.51, "Si81": 3.23, "F113": -0.84, "H116": 0.7}, "gap_eV": {"r²SCAN+rVV10": 5.86, "HSE06-D3(BJ)": 6.78}, "band_edges_from_the_vacuum_eV": {"r²SCAN+rVV10": {"highest_filled": -7.36, "lowest_empty": -1.51}, "HSE06-D3(BJ)": {"highest_filled": -8.18, "lowest_empty": -1.41}}, "dipole_e_Å": 0.0}, {"state": "the leaving gas", "is": "a molecule of NH₃", "lengths_Å": {"N115–H114": 1.01}, "stiff_vibrations_per_cm": [1664, 1666, 3449, 3569, 3575], "bonded_neighbours_Å": {"H114": "N115 1.01", "N115": "H114 1.01, H117 1.01, H118 1.01"}, "bader_charges_e": {"H114": 0.42, "N115": -1.24}, "homo_lumo_gap_eV": {"r²SCAN+rVV10": 6.21, "HSE06-D3(BJ)": 6.76}}]}, "structures": {"about": "Positions in Å of the reacting groups and the atoms that hold them, with the vacuum along +z. The minima and saddles are r²SCAN+rVV10's. The slab is periodic in its plane, so two bonded atoms may be printed a cell apart.", "the path's start": "Si54 4.55 0.44 11.29; O57 7.31 -1.47 11.61; O78 5.72 0.44 12.40; Si81 7.08 -0.35 12.75; N85 8.41 0.67 12.95; F112 6.83 -1.07 14.14; F113 5.41 1.83 15.36; H114 5.81 2.81 15.40; N115 6.28 4.13 15.45; H116 7.18 4.28 15.00; H117 5.60 4.72 14.96; H118 6.35 4.48 16.40", "saddle 1": "Si54 4.60 0.36 11.27; O57 7.39 -1.38 11.58; O78 5.68 0.33 12.45; Si81 7.07 -0.40 12.89; N85 8.45 0.60 12.99; F112 6.81 -1.58 13.97; F113 6.63 0.67 14.78; H114 6.57 1.86 14.92; N115 6.48 3.07 15.10; H116 7.33 3.59 14.88; H117 5.73 3.42 14.50; H118 6.22 3.25 16.07", "saddle 2": "Si54 4.72 0.54 11.31; O57 7.50 -1.68 11.96; O78 5.96 0.88 12.26; Si81 7.72 -0.90 13.35; N85 8.59 0.53 13.11; F112 6.34 -0.81 14.15; F113 8.51 -1.79 14.41; H114 6.61 1.54 15.49; N115 6.21 2.08 14.73; H116 6.00 1.33 13.15; H117 5.25 2.27 14.97; H118 6.70 2.97 14.69", "the path's end": "Si54 4.64 0.52 11.27; O57 7.48 -1.70 11.99; O78 5.84 0.80 12.30; Si81 7.73 -0.88 13.36; N85 8.47 0.62 13.12; F112 6.39 -0.81 14.22; F113 8.61 -1.75 14.37; H114 6.67 1.67 15.58; N115 6.27 2.15 14.78; H116 5.85 1.30 13.15; H117 5.27 2.23 14.96; H118 6.64 3.09 14.78"}, "notes_on_the_results": {"doubts": ["One of the potential's lowest adsorbed complexes reacted as DFT relaxed it, by this step or another, so there may be a way with no barrier.", "At saddle 2 none of the step's own bonds is clearly forming or breaking: each is either well beyond a bond's length or little changed by the unstable mode, in which H111 moves most. So it's either a very loose saddle or that of another motion on the way, such as a group's turning. Values that rest on it are this path's, and a better path may lie lower."]}, "run_times": ["relaxations with the learned potential PET-MAD and D3(BJ) (112 atoms): 58 s on 8 vCPUs (Intel Xeon).", "search for the lowest product with the learned potential PET-MAD and D3(BJ), 2 runs (114 to 118 atoms): 362 to 576 s each on 16 vCPUs (AMD EPYC, Intel Xeon).", "search for the step's paths with the learned potential PET-MAD and D3(BJ) (118 atoms): 6,852 s on 16 vCPUs (AMD EPYC).", "starts for a second search with the learned potential PET-MAD and D3(BJ) (118 atoms): 510 s on 8 vCPUs (AMD EPYC).", "searches for saddles and their ends with a learned potential, and not DFT (118 atoms): 182 s on one shared H100.", "single points on a second search's paths with the learned potential PET-MAD and D3(BJ) (118 atoms): 338 s on 4 vCPUs (AMD EPYC).", "first guesses at the step's saddles with the learned potential PET-MAD and D3(BJ) (114 atoms): 561 s on 16 vCPUs (AMD EPYC).", "relaxations with a learned potential, and not DFT (114 atoms): 61 s on one shared H100.", "checks of the proposed structures with the learned potential PET-MAD and D3(BJ) (114 atoms): 24 s on 8 vCPUs (Intel Xeon).", "search for adsorbed complexes with the learned potential PET-MAD and D3(BJ), 2 runs (118 atoms): 759 to 1,096 s each on 16 vCPUs (AMD EPYC, Intel Xeon).", "single points of a molecule or a capped cluster in HSE06-D3(BJ), ωB97M-V, r²SCAN+rVV10, in a triple-zeta basis, in PySCF, 10 runs (2 to 18 atoms): 10 to 130 s each on 8 vCPUs (AMD EPYC, Intel Xeon).", "CCSD(T) of a molecule or a capped cluster in a triple-zeta basis, with MP2 in a quadruple-zeta one, in PySCF, 4 runs (2 to 12 atoms): 6 to 96 s each on 8 vCPUs (AMD EPYC, Intel Xeon).", "CCSD(T) of a molecule or a capped cluster in a triple-zeta basis, with MP2 in a quadruple-zeta one, in PySCF, 6 runs (14 to 18 atoms): 178 to 454 s each on 16 vCPUs (AMD EPYC, Intel Xeon)."]}